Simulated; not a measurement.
{"formula": "MgSe0.756S0.244", "space_group": "F-43m", "property": "random alloy", "of": {"alloy": "MgSe1-xSx", "x": 0.244}, "method": {"name": "r²SCAN+rVV10 on a special quasirandom cell of 90 atoms, at 0 K and without the entropy of mixing; the gap is HSE06's without spin–orbit coupling, self-consistent on one k-point, plus what a dense mesh adds in the end members, and with degenerate band edges averaged", "program": "The DFT code, and icet 4.0 for the arrangement", "known_error": "In our tests on 14 alloys of tetrahedral semiconductors, the gap (with spin–orbit coupling, where that was calculated) was on average 0.2 eV narrower than the measured one (mostly at low temperature); outside the nitrides the bowing was on average 0.1 eV off, and usually too small; and six alloys' interaction parameters lay on average 0.03 eV from those fitted to phase diagrams, usually above."}, "notes": ["The distances are means over each shared site's 4 nearest atoms.", "The formation energy is relative to hcp Mg, orthorhombic S₈ and trigonal Se."], "values": {"band_gap_eV": 3.78, "band_gap_with_spin_orbit_eV": 3.68, "gap_type": "direct", "valence_top_at": "Γ", "conduction_bottom_at": "Γ", "bowing_at_this_x_eV": 0.61, "end_members_gaps_in_this_structure_eV": {"MgSe": 3.67, "MgS": 4.57}, "mixing_energy_meV_per_atom": 4.0, "interaction_parameter_eV_per_shared_site": 0.043, "formation_energy_eV_per_atom": -1.492, "density_g_per_cm3": 3.03, "volume_Å3_per_atom": 25.13, "volume_above_vegards_law_percent": -0.1, "mean_nearest_neighbour_distances_Å": {"Mg–Se": 2.56, "Mg–S": 2.47}}, "structure": {"cell": {"a": 5.858}, "sites": [["Mg", "4a", 0, 0, 0], [{"Se": 0.756, "S": 0.244}, "4c", 0.25, 0.25, 0.25]], "relaxed_in": "r²SCAN+rVV10", "starting_structure": "one between the relaxed MgSe and MgS, both begun in the structure of MgSe, which is a calculated one from the Open Quantum Materials Database"}, "ground_state": {"method": "r²SCAN+rVV10", "program": "dft", "energy_above_hull_meV_per_atom": 36}, "notes_on_the_results": {"notes": ["The gap with spin–orbit coupling is HSE06's, less the 0.10 eV that the coupling takes from r²SCAN+rVV10's gap in this cell.", "Among measured and predicted phases the hull is of MgSe (Fm-3m) and MgS (Fm-3m), and lies 32 meV per atom below the end members in this structure, from which the mixing energy is taken.", "The structure is the supercell's average, in MgSe's symmetry, and the atoms lie up to 0.15 Å from its sites. A learned potential took the relaxation's first steps, and DFT finished it."]}, "run_times": {"this_property": ["r²SCAN+rVV10 single point, 2 runs (2 atoms): 4 s (6×6×6 k-mesh, spin-polarised) and 6 s (9×9×9 k-mesh) on 4 vCPUs (Intel Xeon).", "r²SCAN+rVV10 relaxation (2 atoms, 6×6×6 k-mesh, 4 steps): 7 s on 4 vCPUs (Intel Xeon).", "r²SCAN+rVV10 single point with band energies, 2 runs (2 atoms, 6×6×6 k-mesh): 3 s (bands at 2 k-points) and 4 s (bands at 45 k-points) on 4 vCPUs (AMD EPYC).", "The learned potential PET-MAD, first guess at the structure, which DFT may not use (2 atoms): 14 s on 4 vCPUs (AMD EPYC).", "r²SCAN+rVV10 single point, 4 runs (2 atoms): from 4 s (6×6×6 k-mesh, spin-polarised) to 10 s (360 k-points) on 4 vCPUs (AMD EPYC), summing to 28 s.", "r²SCAN+rVV10 relaxation (2 atoms, 6×6×6 k-mesh, 4 steps): 6 s on 4 vCPUs (AMD EPYC).", "r²SCAN+rVV10 relaxation (90 atoms, 2×2×2 k-mesh, 3 steps): 99 s on 16 vCPUs (AMD EPYC).", "r²SCAN+rVV10 single point with band energies, 4 runs (2 atoms): from 4 s (6×6×6 k-mesh, bands at 9 k-points) to 6 s (45 k-points, bands at 3 k-points) on 4 vCPUs (AMD EPYC), summing to 20 s.", "r²SCAN+rVV10 single point with band energies (90 atoms, 1 k-point, bands at 1 k-point): 29 s on 16 vCPUs (AMD EPYC).", "The learned potential PET-MAD, relaxations of the shaken end members, with the choice of their supercell (90 atoms): 65 s on 4 vCPUs (AMD EPYC).", "HSE06 single point with band energies, 4 runs (2 atoms, bands at 3 k-points): from 5 s (5×5×5 k-mesh) to 9 s (45 k-points) on 16 vCPUs, summing to 27 s.", "icet and the learned potential PET-MAD, search for a special quasirandom structure, and its relaxation to start DFT from (90 atoms): 56 s on 4 vCPUs (AMD EPYC).", "r²SCAN+rVV10+SOC single point with band energies, 2 runs (2 atoms, 45 k-points, bands at 3 k-points): 6 to 9 s each on 4 vCPUs (AMD EPYC).", "r²SCAN+rVV10+SOC single point with band energies (90 atoms, 1 k-point, bands at 1 k-point): 80 s on 16 vCPUs (AMD EPYC).", "HSE06 single point with unfolded bands (90 atoms, 1 k-point, bands at 1 k-point): 8.8 min on 32 vCPUs (AMD EPYC).", "Together these used 6.0 vCPU-hours.", "Its runs, timed or not, include those on its pure end members."]}}